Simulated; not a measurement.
{"formula": "Ni7Pt5", "space_group": "P1", "property": "plasma frequency and Fermi velocity", "method": {"name": "r²SCAN", "program": "The DFT code and BoltzTraP2 26.3.1", "known_error": "In our tests on 28 metals, its plasma frequencies missed the measured ones by 13% in the median and were mostly too high, most of all in the magnets Fe and FeSn, at 1.7 and 2.6 times the measured."}, "notes": ["BoltzTraP2 interpolated the bands from 5724 irreducible k-points. The sums over the Fermi surface are at 300 K, without spin–orbit coupling. The plasma frequency is Drude's, unscreened. All electrons are taken to have one mean free path λ, which isn't calculated. Correlations that make electrons heavier are left out.", "These are the figures of the magnetic order that is given, and can change much with that order.", "The remaining notes are on the crystal's structure and ground state.", "Another structure of this formula, one from Alexandria in space group P2, lies 15 meV per atom below the crystal.", "r²SCAN can give a metal moments that are too large, or that the real one lacks, and can choose the wrong order."], "values": {"plasma_frequency_eV": 4.5, "rms_fermi_velocity_1e5_m_per_s": 3.61, "resistivity_times_mean_free_path_1e-16_ohm_m2": 11.1, "lowest_plasma_frequency_eV": 4.25, "highest_plasma_frequency_eV": 4.87, "resistivity_times_mean_free_path_along_best_axis_1e-16_ohm_m2": 9.34, "resistivity_times_mean_free_path_along_worst_axis_1e-16_ohm_m2": 12.9, "spin_polarisation_of_current_percent": 45}, "structure": {"cell": {"a": 5.287, "b": 5.856, "c": 5.878, "alpha": 72.14, "beta": 63.66, "gamma": 76.92}, "sites": [["Ni", "1a", 0, 0, 0], ["Ni", "1a", 0.0816, 0.3157, 0.1751], ["Ni", "1a", 0.243, 0.9946, 0.5149], ["Ni", "1a", 0.3234, 0.3248, 0.6728], ["Ni", "1a", 0.4146, 0.661, 0.8407], ["Ni", "1a", 0.754, 0.9915, 0.5081], ["Ni", "1a", 0.8397, 0.319, 0.6703], ["Pt", "1a", 0.1601, 0.6531, 0.3368], ["Pt", "1a", 0.4914, 0.0053, 0.9863], ["Pt", "1a", 0.5862, 0.3086, 0.1813], ["Pt", "1a", 0.6562, 0.6553, 0.3575], ["Pt", "1a", 0.9278, 0.6622, 0.8376]], "relaxed_in": "r²SCAN", "starting_structure": "a calculated one from the Alexandria database"}, "ground_state": {"method": "r²SCAN", "program": "dft", "energy_above_hull_meV_per_atom": 39, "magnetic_order": "ferromagnetic"}, "notes_on_the_results": {"notes": ["The plasma frequency is 4.87 eV at 21° from the normal to the bc plane, 4.35 at 5° from c and 4.25 at 16° from the normal to the ac plane, with a root mean square of 4.50.", "The resistivity times λ is 9.34 × 10⁻¹⁶ Ω m² at 15° from a, 11.7 at 25° from [1−1−1] and 12.9 at 17° from [01−1], with a harmonic mean of 11.1.", "The mean plasma frequency is 3.84 eV for the majority spin and 2.35 eV for the minority spin, which add in squares. In these sums the two spins have 0.17 and 0.60 states per eV and atom, with root-mean-square velocities of 6.62 and 2.13 × 10⁵ m/s. With one relaxation time, the current's spin polarisation is 45%, in favour of the majority spin."]}, "run_times": {"this_property": ["r²SCAN single point with band energies, 30 runs (12 atoms, 630 k-points, spin-polarised): from 1.7 min to 7.1 min (both of those: bands at 337 k-points) on 16 vCPUs, summing to 2.1 h.", "BoltzTraP2, band interpolation and Boltzmann transport, 3 runs (12 atoms, 22 bands): from 28 s (253 irreducible k-points) to 45 s (2,082 irreducible k-points) on 4 vCPUs (AMD EPYC), summing to 1.7 min.", "BoltzTraP2, band interpolation and Boltzmann transport (12 atoms, 22 bands, 5,724 irreducible k-points): 2.2 min on 32 vCPUs (AMD EPYC).", "Together these used 35 vCPU-hours."]}}